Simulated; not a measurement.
{"title": "A matched pair for the selective deposition of Mo: MoCl₅, with no inhibitor, on Mo(110) and on La₂O₃", "precursor": "MoCl₅ [molybdenum pentachloride]", "co-reactant": "H₂ [hydrogen]", "series": ["Selective deposition: each precursor, with no inhibitor, on two surfaces. The first is bare Mo(110), and the second is hydroxylated hexagonal La₂O₃(0001), with 10.0 OH per nm²", "Selective deposition: MoCl₅ [molybdenum pentachloride], with no inhibitor, on two surfaces. The first is bare Mo(110), and the second is each member in turn"], "method": "Plane-wave PAW DFT, on periodic slabs. Learned potentials quenched any glass and proposed the poses and paths, and r²SCAN+rVV10 refined the lowest, so it gives the structures, bond lengths and charges. The other functionals' energies are single points on those structures, with hybrids only where the slab has a gap. A lower pose or path may exist, and only a few sorts of first reaction were searched.", "known_errors": "Such calculations failed our test of whether they predict a measured selectivity. A kinetic rule, which we fixed beforehand, turned their energies into a call of growth on one surface, on the other, or with no selectivity. It was right for 22 of 50 published cases (44%), where always saying “no selectivity” is right for 25. Of the 25 selective cases it got 6 and had 3 backwards, and it called 9 of the other 25 selective. Where all the functionals agreed it was right for 19 of 38. On 24 further cases it got 11, as does that same guess. This tests the slabs, the energies and that rule together, and says nothing of any one energy's accuracy. The simpler comparisons of rates that are given here weren't tested themselves, and neither they nor the methods' agreement should be read as a forecast of whether or where a film grows. Each surface is one small, ideal patch, which is taken to stay as it is. A rate is that of the most reactive site that was found, however scarce, so a face with few such sites can seem as reactive as one with many. Steps, grain boundaries, dirt, later reactions, the precursor's decomposition in the gas and the growth of nuclei are left out, so a ratio of first steps' rates isn't a film's selectivity. This method's transition states missed our check against measurements: r²SCAN+rVV10 put 18 of 19, mostly of small molecules on silicon and metals, lower against the gas than experiments do, and was off by 0.38 eV on average (76% of their mean size, or 3.7 decades in a rate at 250 °C), and rev-vdW-DF2 by 0.30 eV (59%). A second check judged r²SCAN+rVV10's mean errors by pass marks that we fixed beforehand. Its measurements are mostly of small molecules, and its desorptions mostly of weakly bound ones, near 200 K. The 55 free-energy barriers to desorption from metals were 22% off, mostly too high, which passes, but is no better than guessing one value for all (rev-vdW-DF2 was 30% off, mostly too low, and misses). Without Au and Ag r²SCAN+rVV10's error is 32%, which would miss. The 31 on bare oxides and graphite were 18% off, which passes (rev-vdW-DF2 was 29% off, and misses). The 20 prefactors of desorption were 1.5 decades off, mostly too high, which only just passes, but is no better than guessing one value for all. The 16 free-energy barriers to a first reaction on metals were 26% off, mostly too low, which misses (rev-vdW-DF2 was 26% off, mostly too low, and misses). The 14 free-energy barriers to a layer's decomposition on metals were 51% off, mostly too high, which misses, and is no better than guessing one value for all (rev-vdW-DF2 was 50% off, and misses). The worst was four times too high, in a perfect layer that left its fragments no free site, and 3 more layers gave no value. The 10 chances that a precursor reacts at a collision were 4.2 decades off, too high in 8, which misses, and is no better than guessing one value for all (rev-vdW-DF2 was 4.0 decades off, too high in 8, and misses). About half of those references are our estimates from the dose that saturates a face, whereas the calculation is for its best site. The 12 chances that H₂ or CH₄ reacts at a collision with a metal were 1.6 decades off, too high in 12, which passes (rev-vdW-DF2 was 1.0 decades off, too high in 10, and passes). The 43 full layers' densities were 27% off, which misses. On metals the outcome was right for 42 of 43 molecules that react on heating, and 18 of 27 that leave whole, which misses. Another 5 of its slowest cases hadn't ended. No rate was checked for a precursor of Mo, Ru or Hf, on a native oxide, or for any precursor on a layer. The La₂O₃ slab isn't in its lowest form. The values here count from the slab as it was prepared, unless they say otherwise. We didn't test whether a state has taken a lower form.", "definitions": "Energies are electronic ones, in eV, with no zero-point term. A binding energy, a top and a reaction energy count from the surface and the molecule apart, and are negative where they lie lower. A reaction's top is its highest saddle, or what stands in for one, and its products may lie higher still. Its barrier is that top above the whole molecule's bound state, as it's given. No barrier was searched between that state and the gas or a path's start, so the desorption barrier is taken as the binding's size. A reaction's values are those of the site where its path was followed, and its product may lie lower at another. A table of the fastest reaction's rates takes each method's own fastest at each temperature. A star marks what is bound to the surface, and ·H a molecule or ligand that has taken up a hydrogen.", "rates": {"about": "Rates are by transition-state theory, from each named method's energies on r²SCAN+rVV10's structures, with a value for each temperature. The spread is the range of the methods' logarithms. rev-vdW-DF2 and optB88-vdW are close kin, so their agreement shows little. Gases are ideal, with their translation, rigid rotation, symmetry number and spin. Calculated vibrations are r²SCAN+rVV10's harmonic ones, of the whole molecule and of the surface's light atoms that it engages. A small imaginary one counts as real, and any under 50 cm⁻¹ is raised to that. Every site is taken to cover 0.2 nm², to match the calculated one, to ignore its neighbours and to trap each molecule that strikes it while it's empty. Desorption follows from that by detailed balance. “At once” marks a constant over kT/h, about 10¹³ s⁻¹, where this theory fails and no spread is given. A reaction's rate is how fast an unreacted site is converted for good, if that were its only reaction. A product can fall back until its by-product leaves, or until a further step uses it up, which is assumed to take a second. Only the time that a site spends unreacted is counted, so a rate can exceed that step's. A reaction with no barrier, whose product lies below the bound molecule, is taken straight from the gas, with no wait as that molecule, so its rate is an upper limit. An H atom that splits off an arriving molecule on a metal is assumed not to return. The rate includes the wait for a molecule, so it can't exceed the collisions, and methods that all reach that limit may still differ on the barrier. Tunnelling, other conformers and a weakly bound molecule's free gliding are left out, so the spread isn't the whole error. These are single steps on an ideal face, and not rates of growth.", "celsius": [250, 400, 550], "pressures_Pa": {"precursor": 10, "co-reactant": 100}}, "surfaces": {"Mo(110)": {"is": "bare Mo(110)", "work_function_eV": {"r²SCAN+rVV10": 4.74}}, "La₂O₃": {"is": "hydroxylated hexagonal La₂O₃(0001), with 10.0 OH per nm²", "note": "The ending has many forms. This is the lowest that a search found in this cell, and an adsorbate may bring about a lower one.", "slab's_band_edges_from_the_vacuum_eV": {"r²SCAN+rVV10": {"highest_filled": -4.61, "lowest_empty": -0.85}, "HSE06-D3(BJ)": {"highest_filled": -5.22, "lowest_empty": -0.83}}}}, "precursor_on_the_clean_surfaces": {"Mo(110)": {"cell": "1.12 nm², 64 atoms before the gas, 3×3 k-points and 510 eV", "doubts": ["Some of these results are doubtful; see the notes after them."], "whole_molecule": {"held_by": "4 bonds between its Mo and the face's Mo and 8 bonds between its Cl and the face's Mo", "shortest_distances_Å": {"its Mo to the face's Mo": 2.58, "its Cl to the face's Mo": 2.41}, "its_most_stretched_bond": "Mo–Cl, by 16%", "bader_charge_of_the_bound_molecule_e": -1.8, "binding_energy_eV": {"r²SCAN+rVV10": -6.78, "rev-vdW-DF2": -6.31, "optB88-vdW": -6.23, "spread": "0.55 eV (8%)"}, "vibrations": "calculated", "desorption": {"log10_prefactor_per_second_at_400_C": 17.4, "log10_rate_constant_per_second": {"r²SCAN+rVV10": [-46.6, -32.3, -23.3], "rev-vdW-DF2": [-42.0, -28.8, -20.4], "optB88-vdW": [-41.3, -28.2, -19.9], "spread": [5.3, 4.1, 3.4]}}}, "fastest_reaction_by_r²SCAN+rVV10_at_400_C": {"equation": "MoCl₅ → MoCl₄* + Cl*", "doubts": ["Some of these results are doubtful; see the notes after them."], "sort": "scission of its Mo–Cl bond", "bader_charge_of_the_gas's_atoms_at_its_end_e": -2.19, "reaction_energy_eV": {"r²SCAN+rVV10": -7.56, "rev-vdW-DF2": -6.98, "optB88-vdW": -6.85, "spread": "0.71 eV (9%)"}, "vibrations": "calculated", "notes_on_the_results": {"doubts": ["No barrier was found on the path to its product, so its rate is an upper limit."]}}, "log10_rate_of_the_fastest_reaction_per_site_per_second": {"r²SCAN+rVV10": [4.1, 4.1, 4.0], "rev-vdW-DF2": [4.1, 4.1, 4.0], "optB88-vdW": [4.1, 4.1, 4.0], "spread": [0.0, 0.0, 0.0]}, "notes_on_the_results": {"doubts": ["The search for poses also met a reacted state (MoCl₅ → MoCl₃* + Cl* + Cl*) at about -7.7 eV in r²SCAN+rVV10, below the bound molecule and every product on the surface that is given. No path to it is given, so the molecule may be held more firmly than these values and rates suggest."]}}}, "co_reactant_on_the_clean_surface": {"Mo(110)": {"cell": "1.12 nm², 64 atoms before the gas, 3×3 k-points and 510 eV", "whole_molecule": {"held_by": "2 bonds between its H and the face's Mo", "shortest_distances_Å": {"its H to the face's Mo": 1.88}, "its_most_stretched_bond": "H–H, by 17%", "bader_charge_of_the_bound_molecule_e": -0.17, "binding_energy_eV": {"r²SCAN+rVV10": -0.5, "rev-vdW-DF2": -0.4, "optB88-vdW": -0.35, "spread": "0.15 eV (30%)"}, "vibrations": "calculated", "desorption": {"log10_prefactor_per_second_at_400_C": 14.4, "log10_rate_constant_per_second": {"r²SCAN+rVV10": [10.2, 11.2, 11.7], "rev-vdW-DF2": [11.1, 11.9, 12.3], "optB88-vdW": [11.6, 12.3, 12.6], "spread": [1.4, 1.1, 0.9]}}}, "fastest_reaction_by_r²SCAN+rVV10_at_400_C": {"equation": "H₂ → H* + H*", "doubts": ["Some of these results are doubtful; see the notes after them."], "sort": "scission of its H–H bond", "lengths_at_its_top_Å": {"H–H, parting": 1.06}, "bader_charge_of_the_gas's_atoms_at_its_end_e": -0.98, "barrier_eV": {"r²SCAN+rVV10": 0.05, "rev-vdW-DF2": 0.07, "optB88-vdW": 0.08, "spread": "0.03 eV"}, "top_eV": {"r²SCAN+rVV10": -0.45, "rev-vdW-DF2": -0.34, "optB88-vdW": -0.27, "spread": "0.18 eV (40%)"}, "reaction_energy_eV": {"r²SCAN+rVV10": -1.62, "rev-vdW-DF2": -1.41, "optB88-vdW": -1.33, "spread": "0.29 eV (18%)"}, "vibrations": "calculated", "log10_prefactor_per_second_at_400_C": 13.0, "notes_on_the_results": {"doubts": ["By r²SCAN+rVV10 at 400 °C its H could return within a second, so its rate holds only if that H is carried off."]}}, "log10_rate_of_the_fastest_reaction_per_site_per_second": {"r²SCAN+rVV10": [6.2, 6.2, 6.1], "rev-vdW-DF2": [6.2, 6.1, 6.0], "optB88-vdW": [6.2, 6.0, 5.9], "spread": [0.0, 0.2, 0.2]}}}, "comparison": {"about": "These are calculated steps on ideal slabs, and no forecast of whether or where a film grows, even where the methods agree. A rule that we built on such steps called 22 of 50 published cases of selective deposition rightly (44%), where always saying “no selectivity” gets 25. What follows comes from the same states as the rates above. The precursor's uptake is how often an empty site gains it for at least a second. Where the bound molecule stays that long, every collision is assumed to count, less any that a calculated saddle before that state turns back. Otherwise it's the collisions times the chance of its likeliest reaction that leaves its central atom there. It has a range where a product can fall back or carry that atom off, or where the whole molecule, if it ignored its neighbours, would fill most sites but leaves within a second, as the further step that uses that state up takes a second or no time. Where r²SCAN+rVV10 has a by-product leave within that second, its calculated exit is the further step, and gives no range.", "log10_of_the_precursor's_uptake_on_Mo(110)_over_that_on_La₂O₃": {"r²SCAN+rVV10": [0.0, 0.0, 0.0], "rev-vdW-DF2": [0.0, 0.0, 0.0], "optB88-vdW": [0.0, 0.0, 0.0], "spread": [0.0, 0.0, 0.0]}, "at_400_C": "By r²SCAN+rVV10, on Mo(110) the precursor binds by 6.8 eV and stays, and is assumed to be taken up at every collision, which is an upper limit, as any barrier on its way in is left out. On La₂O₃ the precursor binds by 4.5 eV and stays, and is assumed to be taken up at every collision, which is an upper limit, as any barrier on its way in is left out. On La₂O₃ the face has to rearrange to reach its bound state. Its calculated uptake is within tenfold on the two by all 3 methods. It's over 1 s⁻¹ on both by all 3 methods."}, "run_times": {"about": "Measured hours of all the calculations that this pair draws on, most of which other records share. A card is a GPU.", "programs": ["dft", "dft", "PET-MAD-S 1.6.0", "simple-dftd3 1.7"], "r²SCAN+rVV10": {"core_hours": 638.21}, "rev-vdW-DF2": {"core_hours": 20.25}, "optB88-vdW": {"core_hours": 19.56}, "HSE06-D3(BJ)": {"core_hours": 22.81}, "ωB97M-V": {"core_hours": 98.63, "card_hours": 0.01}, "searches, and other runs": {"core_hours": 80.4, "card_hours": 0.07}}}